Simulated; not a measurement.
{"formula": "BaNb7O9", "space_group": "P4/mmm", "property": "vacancy", "of": {"defect": "Nb vacancy", "site": ["Nb", "1d", 0.5, 0.5, 0.5], "charge": 0}, "method": {"name": "r²SCAN supercell, relaxed in a fixed cell", "program": "dft", "known_error": "In 25 pure metals the vacancy's energy was 0.3 eV from the measured one on average and up to 1.1 eV off; no alloy or metallic compound was checked, and of magnetic compounds only two oxides, whose O vacancies were 0.3 and 0.9 eV too high."}, "notes": ["It is in a supercell of 85 atoms that repeats every 9.4 Å.", "In the compound the chemical potential of Nb is at most its element's, and wherever it is lower, the vacancy costs less by as much.", "An element's sites are numbered in the order in which the structure lists them."], "structure": {"cell": {"a": 4.2, "c": 12.451}, "sites": [["Ba", "1a", 0, 0, 0], ["Nb", "1d", 0.5, 0.5, 0.5], ["Nb", "2h", 0.5, 0.5, 0.1684], ["Nb", "4i", 0, 0.5, 0.3284], ["O", "1c", 0.5, 0.5, 0], ["O", "2e", 0, 0.5, 0.5], ["O", "2g", 0, 0, 0.3344], ["O", "4i", 0, 0.5, 0.1609]], "relaxed_in": "r²SCAN", "starting_structure": "a measured one from the Crystallography Open Database"}, "values": {"formation_energy_with_its_atom_put_in_its_element_eV": 1.72, "the_same_with_no_atom_moved_eV": 2.36, "element_as": "bcc Nb (space group Im-3m)", "change_of_net_moment_muB": 0.0}, "ground_state": {"method": "r²SCAN", "program": "dft", "energy_above_hull_meV_per_atom": 0, "magnetic_order": "none"}, "notes_on_the_results": {"notes": ["Of the sites that DFT relaxed, the cheapest is Nb1.", "Relaxing moves the nearest atoms: 4 O by 0.08 Å outwards on average.", "A learned potential (PET-OMat) gave DFT its first guesses, and found no other low minimum by pushing the atoms around this vacancy. Also relaxed: Nb3, 0.59 eV higher (its largest move is Nb's 0.11 Å). A further site was relaxed only with that potential, which puts Nb2 higher, though it can misrank them."]}, "run_times": {"this_property": ["The learned potential PET-OMat, relaxations of a supercell with a vacancy (84 atoms, 3 defect positions): 30 s on 16 vCPUs (AMD EPYC).", "r²SCAN relaxation in a fixed cell, 3 runs (18 k-points): from 3.4 min to 7.0 min (both of those: 84 atoms, 6 steps) on 16 vCPUs (AMD EPYC), summing to 14 min.", "r²SCAN single point, 8 runs: from 23 s (17 atoms, 720 k-points) to 21 min (84 atoms, 144 k-points) on 16 vCPUs, summing to 40 min.", "r²SCAN single point (17 atoms, 90 k-points): 10 s on 4 vCPUs (AMD EPYC).", "Together these used 15 vCPU-hours.", "Its runs, timed or not, include those on the perfect crystal, but not any shared ones behind its element's energy."]}}